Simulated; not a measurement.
{"formula": "C4H16In2N2Sb2Se7", "space_group": "C2/c", "property": "Bader charges", "method": {"name": "r²SCAN+rVV10, with Bader's analysis of the density", "program": "our DFT code", "known_error": "In our tests on over 100 crystals, our DFT code's and VASP's mean charges of an element differed by 0.01 e in the median, and by about 0.3 e at most, in perchlorates, where our DFT code's match a calculation with all the electrons."}, "notes": ["Sites are numbered by element in the order of the structure's list, and are given only where an element's atoms differ by 0.05 e or more.", "A Bader charge is not an oxidation state: in a salt it's usually smaller, and in an alloy it also counts how the atoms share the space.", "Our own script averages the atoms' charges, and gives any maximum of the density on a bond between two like atoms of a non-metal or metalloid to those atoms.", "The values leave out spin–orbit coupling.", "The remaining notes are on the crystal's structure and ground state.", "The gap in r²SCAN+rVV10 is typically 20 to 30% too narrow, by our tests."], "values": {"mean_charges_e": {"N": -1.1, "H": 0.17, "In": 1.12, "Sb": 0.97, "C": 0.24, "Se": -0.81}, "charges_of_unlike_sites_e": {"H1": 0.46, "H2": 0.08, "H3": 0.08, "H4": 0.08, "H5": 0.06, "H6": 0.45, "H7": 0.07, "H8": 0.08, "Se1": -0.9, "Se2": -0.78, "Se3": -0.8, "Se4": -0.79}, "mean_basin_volumes_Å3": {"N": 10.4, "H": 5.6, "In": 20.6, "Sb": 27.5, "C": 9.8, "Se": 37.6}}, "structure": {"cell": {"a": 19.93, "b": 7.222, "c": 17.127, "beta": 123.77}, "sites": [["N", "8f", 0.1959, 0.0755, 0.3527], ["H", "8f", 0.1386, 0.0699, 0.3396], ["H", "8f", 0.1553, 0.1392, 0.2134], ["H", "8f", 0.1706, 0.3345, 0.286], ["H", "8f", 0.1777, 0.1733, 0.7802], ["H", "8f", 0.2225, 0.1972, 0.9038], ["H", "8f", 0.2346, 0.1257, 0.4197], ["H", "8f", 0.2186, 0.3896, 0.1369], ["H", "8f", 0.2555, 0.2147, 0.3005], ["In", "8f", 0.0453, 0.2656, 0.8925], ["Sb", "8f", 0.0345, 0.2378, 0.452], ["C", "8f", 0.1942, 0.2007, 0.2829], ["C", "8f", 0.2212, 0.1157, 0.8495], ["Se", "4e", 0, 0.9471, 0.25], ["Se", "8f", 0.0824, 0.3775, 0.6145], ["Se", "8f", 0.1263, 0.4328, 0.4193], ["Se", "8f", 0.1362, 0.037, 0.0282]], "relaxed_in": "r²SCAN+rVV10", "starting_structure": "a measured one from the Crystallography Open Database"}, "ground_state": {"method": "r²SCAN+rVV10", "program": "our DFT code", "energy_above_hull_meV_per_atom": 27, "magnetic_order": "none"}, "run_times": {"this_property": ["Our DFT code, r²SCAN+rVV10 single point with Bader charges (66 atoms, 48 k-points): 62 s on 16 vCPUs (AMD EPYC)."]}}